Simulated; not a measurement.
{"formula": "Cu2InBS4", "space_group": "I-4", "property": "Seebeck coefficient against doping and temperature", "of": {"carriers": "electrons"}, "method": {"name": "Boltzmann equation at a constant relaxation time, on HSE06's bands with spin–orbit coupling, as our own script fitted them to its levels and r²SCAN's", "program": "The DFT code and BoltzTraP2 26.3.1", "known_error": "In our only tests with gaps over 1 eV in r²SCAN, on three oxides and TiCoSb, whose gaps reach 2.2 eV, it fell short of all 14 measured coefficients, typically by a third."}, "notes": ["BoltzTraP2 interpolated the bands from 425 k-points that symmetry leaves distinct, and misses further points near the edges by about 4 meV.", "Each mass is that of one parabolic band with as many electrons and the same conductivity or Seebeck coefficient.", "The values without an axis are for grains of all orientations side by side.", "While one sign of carrier conducts, the coefficient depends on how the relaxation time changes with energy, and not on its length. The second set of values has scattering in proportion to the density of states, which in doped crystals missed measurements by more, nearly always falling short, and sometimes had the wrong sign.", "Doping only moves the Fermi level in the static crystal's bands, which is crude at 10²¹ per cm³. Phonon drag and polarons are left out, and whether the crystal can be so doped or so heated isn't calculated.", "The remaining notes are on the crystal's structure and ground state.", "r²SCAN puts Cu's and Ag's filled d levels too high, so such a compound's gap is typically 0.6 to 1.1 eV too narrow, and can close."], "caution": "Some of these results are doubtful; see the notes after them.", "values": {"net_doping_per_cm3": [1e+18, 1e+19, 1e+20, 1e+21], "seebeck_coefficient_microvolt_per_K": {"300 K": [-316, -138, -38, null], "600 K": [-408, -218, -81, null], "900 K": [-472, -279, -128, null]}, "seebeck_coefficient_with_scattering_by_density_of_states_microvolt_per_K": {"300 K": [-264, -96, -11, null], "600 K": [-351, -163, -24, null], "900 K": [-403, -210, -46, null]}, "seebeck_coefficient_by_axis_microvolt_per_K": {"a": {"300 K": [-316, -138, -38, null], "600 K": [-409, -219, -81, null], "900 K": [-473, -281, -130, null]}, "c": {"300 K": [-316, -138, -37, null], "600 K": [-407, -217, -78, null], "900 K": [-469, -276, -123, null]}}, "conductivity_over_relaxation_time_1e18_per_ohm_m_s": {"300 K": [0.11, 1.0, 8.1, null], "600 K": [0.098, 0.96, 7.7, null], "900 K": [0.087, 0.85, 6.9, null]}, "conductivity_over_relaxation_time_by_axis_1e18_per_ohm_m_s": {"a": {"300 K": [0.11, 1.1, 8.5, null], "600 K": [0.1, 1.0, 8.1, null], "900 K": [0.092, 0.89, 7.3, null]}, "c": {"300 K": [0.098, 0.94, 7.2, null], "600 K": [0.089, 0.87, 6.9, null], "900 K": [0.079, 0.77, 6.1, null]}}, "fermi_level_above_the_conduction_band_bottom_eV": {"300 K": [-0.03, 0.06, 0.27, null], "600 K": [-0.12, 0.02, 0.25, null], "900 K": [-0.23, -0.04, 0.21, null]}, "conductivity_mass_in_electron_masses": {"300 K": [0.26, 0.27, 0.35, null], "600 K": [0.29, 0.29, 0.37, null], "900 K": [0.32, 0.33, 0.41, null]}, "seebeck_mass_in_electron_masses": {"300 K": [0.25, 0.25, 0.27, null], "600 K": [0.26, 0.26, 0.3, null], "900 K": [0.28, 0.29, 0.35, null]}, "highest_power_factor_over_relaxation_time_1e10_W_per_m_K2_s": {"300 K": 2.9, "600 K": 9.3, "900 K": 17}, "doping_at_that_power_factor_per_cm3": {"300 K": 4e+20, "600 K": 5e+20, "900 K": 7e+20}, "seebeck_coefficient_at_that_power_factor_microvolt_per_K": {"300 K": -36, "600 K": -63, "900 K": -83}, "with_a_coefficient_of_at_least_100_microvolt_per_K": {"highest_power_factor_over_relaxation_time_1e10_W_per_m_K2_s": {"300 K": 2.0, "600 K": 5.3, "900 K": 14}, "doping_at_that_power_factor_per_cm3": {"300 K": 1e+19, "600 K": 3e+19, "900 K": 3e+20}, "seebeck_coefficient_at_that_power_factor_microvolt_per_K": {"300 K": -133, "600 K": -134, "900 K": -100}}, "gap_of_these_bands_eV": 2.44}, "structure": {"cell": {"a": 5.22, "c": 10.256}, "sites": [["Cu", "2a", 0, 0, 0], ["Cu", "2c", 0, 0.5, 0.25], ["In", "2b", 0, 0, 0.5], ["B", "2d", 0, 0.5, 0.75], ["S", "8g", 0.2027, 0.2654, 0.8564]], "relaxed_in": "r²SCAN", "starting_structure": "a calculated one, made by putting other elements into a structure from the Materials Project or the Crystallography Open Database and relaxing it with the learned potential PET-OMat"}, "ground_state": {"method": "r²SCAN", "program": "dft", "energy_above_hull_meV_per_atom": 27, "magnetic_order": "none"}, "notes_on_the_results": {"notes": ["The bands are r²SCAN's, corrected by a fit to HSE06's own levels at 55 k-points. Near the edges the fit misses a point that is left out of it by about 6 meV, on average.", "The bands have a gap of 2.44 eV, against a gap of 1.55 eV in r²SCAN with spin–orbit coupling.", "Within 0.3 eV of their bottom, the conduction bands have minima at Γ (one valley).", "A null Seebeck coefficient at one doping is where the Fermi level would lie over 0.5 eV beyond the gap, which wasn't calculated.", "The highest power factor is sought among the dopings of 10¹⁷ to 10²¹ per cm³ that give the coefficient the carriers' own sign, and leave the Fermi level within 0.5 eV of the gap. At 300, 600 and 900 K it is still rising at one of those limits. At 300, 600 and 900 K its coefficient is under 100 μV/K in size, so the carriers' own conduction of heat would leave a poor thermoelectric."]}, "run_times": {"this_property": ["r²SCAN+SOC single point with band energies, 5 runs (8 atoms, 75 k-points): from 9 s (bands at 39 k-points) to 37 s (bands at 156 k-points) on 16 vCPUs (AMD EPYC), summing to 1.8 min.", "r²SCAN+SOC single point with band energies (8 atoms, 75 k-points, bands at 8 k-points): 14 s on 4 vCPUs (AMD EPYC).", "Gaussian-process model of a hybrid's correction to the bands, 3 runs: 2 to 3 s each on 4 vCPUs, summing to 7 s.", "HSE06+SOC single point with band energies, 2 runs (8 atoms, 32 k-points, light settings): 99 s (bands at 20 k-points) and 2.7 min (bands at 27 k-points) on 16 vCPUs (AMD EPYC).", "r²SCAN+SOC single point with band energies (8 atoms, 75 k-points, bands at 5 k-points): 13 s on 4 vCPUs (AMD EPYC).", "BoltzTraP2, band interpolation and Boltzmann transport (8 atoms, 12 bands, 425 irreducible k-points): 7 s on 4 vCPUs (Intel Xeon).", "BoltzTraP2, band interpolation and search for valleys (8 atoms, 12 bands, 425 irreducible k-points): 5 s on 4 vCPUs (Intel Xeon).", "Together these used 1.7 vCPU-hours."]}}